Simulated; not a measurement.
{"formula": "AuIrF6", "space_group": "P-1", "property": "Bader charges", "method": {"name": "r²SCAN, with Bader's analysis of the density", "program": "our DFT code", "known_error": "In our tests on over 100 crystals, our DFT code's and VASP's mean charges of an element differed by 0.01 e in the median, and by about 0.3 e at most, in perchlorates, where our DFT code's match a calculation with all the electrons."}, "notes": ["A Bader charge is not an oxidation state: in a salt it's usually smaller, and in an alloy it also counts how the atoms share the space.", "Our own script averages the atoms' charges, and gives any maximum of the density on a bond between two like atoms of a non-metal or metalloid to those atoms.", "The values leave out spin–orbit coupling.", "The remaining notes are on the crystal's structure and ground state.", "The magnetic orders were compared without spin–orbit coupling, which is strong on Ir, and can change which is lowest.", "r²SCAN can choose the wrong magnetic order, or give one to a crystal that really has none."], "caution": "The crystal's structure or ground state is in some doubt; see the notes after the results.", "structure": {"cell": {"a": 5.052, "b": 4.972, "c": 5.492, "alpha": 106.83, "beta": 93.1, "gamma": 117.76}, "sites": [["Au", "1a", 0, 0, 0], ["Ir", "1f", 0.5, 0, 0.5], ["F", "2i", 0.14, 0.6125, 0.2839], ["F", "2i", 0.256, 0.1356, 0.7032], ["F", "2i", 0.4382, 0.1946, 0.2529]], "relaxed_in": "r²SCAN", "starting_structure": "a calculated one from the Alexandria database"}, "values": {"mean_charges_e": {"Au": 1.19, "Ir": 2.25, "F": -0.57}, "mean_basin_volumes_Å3": {"Au": 19.6, "Ir": 11.9, "F": 13.7}}, "ground_state": {"method": "r²SCAN", "program": "our DFT code", "energy_above_hull_meV_per_atom": 31, "magnetic_order": "ferromagnetic"}, "notes_on_the_results": {"notes": ["The remaining notes are on the crystal's structure and ground state.", "Without a U, the gap in r²SCAN of a compound with moments on an open d shell can be several times too narrow."]}, "run_times": {"this_property": ["Our DFT code, r²SCAN single point with Bader charges (8 atoms, 384 k-points, spin-polarised): 22 s on 16 vCPUs (AMD EPYC)."]}}